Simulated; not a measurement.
{"formula": "Mn2AgAu8", "space_group": "C2/m", "property": "Mössbauer parameters", "of": {"nucleus": "197Au"}, "method": {"name": "r²SCAN", "program": "dft", "known_error": "Those of linear gold(I) were 11 to 38% too small, and those of square-planar gold(III) up to 1.9 mm/s off, most of all where the measured one is near zero. These runs use the DFT code's usual PAW data, as the ground state did."}, "notes": ["The hyperfine field rests on the calculated magnetic order, leaves out its orbital and dipolar parts, which can be as large, and isn't given as a value. It has hardly been tested at this nucleus, and may be several times off.", "Spin–orbit coupling is left out, which can move the gradients at and beside Au. In our tests it moved some heavy elements' by next to nothing, and Bi's in Bi₂Se₃ by over half.", "The gradients are those of the magnetic state, whose order, uneven filling of the orbitals or slight distortion can give a site a gradient or an asymmetry that the structure's symmetry forbids.", "Where the asymmetry is near 1, the signs and Vzz's axis say little.", "The remaining notes are on the crystal's structure and ground state.", "r²SCAN can give a metal moments that are too large, or that the real one lacks, and can choose the wrong order."], "caution": "Some of these results are doubtful; see the notes after them.", "structure": {"cell": {"a": 14.701, "b": 4.071, "c": 6.562, "beta": 106.36}, "sites": [["Mn", "4i", 0.2753, 0, 0.3541], ["Ag", "2a", 0, 0, 0], ["Au", "4i", 0.099, 0, 0.4603], ["Au", "4i", 0.1818, 0, 0.9133], ["Au", "4i", 0.3573, 0, 0.8], ["Au", "4i", 0.4544, 0, 0.2718]], "relaxed_in": "r²SCAN", "starting_structure": "a calculated one from the Alexandria database"}, "values": {"sites": {"Au1": {"isomer_shift_mm_per_s": null, "quadrupole_splitting_mm_per_s": 0.76, "Vzz_1e21_V_per_m2": 7.12, "asymmetry": 0.26, "Vzz_axis": "at 52° to its shortest bond (to Mn)", "contact_hyperfine_field_T": null}, "Au2": {"isomer_shift_mm_per_s": null, "quadrupole_splitting_mm_per_s": -0.44, "Vzz_1e21_V_per_m2": -3.71, "asymmetry": 0.86, "Vzz_axis": "at 52° to its shortest bond (to Mn)", "contact_hyperfine_field_T": null}, "Au3": {"isomer_shift_mm_per_s": null, "quadrupole_splitting_mm_per_s": -0.9, "Vzz_1e21_V_per_m2": -7.5, "asymmetry": 0.94, "Vzz_axis": "at 77° to its shortest bond (to Mn)", "contact_hyperfine_field_T": null}, "Au4": {"isomer_shift_mm_per_s": null, "quadrupole_splitting_mm_per_s": 0.32, "Vzz_1e21_V_per_m2": 3.05, "asymmetry": 0.03, "Vzz_axis": "at 32° to its shortest bond (to Mn)", "contact_hyperfine_field_T": null}}}, "ground_state": {"method": "r²SCAN", "program": "dft", "energy_above_hull_meV_per_atom": 20, "magnetic_order": "antiferromagnetic"}, "notes_on_the_results": {"notes": ["The parameters are for atoms at rest. Velocities are for the γ ray of 77.3 keV. The splitting has the sign of eQVzz, for the ground level's tabulated quadrupole moment Q of +547 mb (Stone, IAEA, INDC(NDS)-0833, 2021). A site's number counts its element's sites in the structure's order.", "At Au1 the isomer shift comes out as +1.27 mm/s.", "At Au1 the calculation gives a contact hyperfine field of size 58.0 T.", "At Au2 the isomer shift comes out as +0.79 mm/s.", "At Au2, a coarser mesh of k-points changes the quadrupole splitting by 0.03 mm/s.", "At Au2 the calculation gives a contact hyperfine field of size 78.5 T.", "At Au3 the isomer shift comes out as +1.22 mm/s.", "At Au3 the calculation gives a contact hyperfine field of size 37.3 T.", "At Au4 the isomer shift comes out as +0.28 mm/s.", "At Au4, a coarser mesh of k-points changes the quadrupole splitting by 0.02 mm/s.", "At Au4 the calculation gives a contact hyperfine field of size 19.4 T.", "By Löwdin's projections in the DFT code, Au1's d orbitals hold 9.75 electrons, and dxy + dx²−y² − (dxz + dyz)/2 − dz² is 0.00, with z along the axis of Vzz; Au2's d orbitals hold 9.75 electrons, and dxy + dx²−y² − (dxz + dyz)/2 − dz² is 0.00, with z along the axis of Vzz; Au3's d orbitals hold 9.75 electrons, and dxy + dx²−y² − (dxz + dyz)/2 − dz² is 0.00, with z along the axis of Vzz. These counts move charge from anions to cations, so they compare only between sites with like neighbours, and to about 0.03 electron. A positive imbalance makes Vzz more positive, but uneven p orbitals, which aren't counted, often outweigh it.", "The isomer shift is against a source in Pt, from the density at the nucleus by a straight line that is fitted to the measured shifts of 12 sites. It misses those by nearly a fifth of their range, so the shift isn't given as a value."]}, "run_times": {"this_property": ["r²SCAN single point with electric field gradients (22 atoms, 540 k-points, spin-polarised): 7.8 min on 16 vCPUs (Intel Xeon).", "r²SCAN single point with electric field gradients on a coarser k-mesh as a check (22 atoms, 240 k-points, spin-polarised): 4.1 min on 16 vCPUs (Intel Xeon).", "r²SCAN single point (22 atoms, 288 k-points, spin-polarised): 2.0 min on 16 vCPUs (AMD EPYC).", "Together these used 3.7 vCPU-hours."]}}